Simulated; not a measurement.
{"material": "amorphous B₅₆Si₂₂H₁₄O₈ at 1.694 g/cm³", "family": "covalent amorphous films", "design": {"base": "B", "second": "H", "second_percent": 14, "third": "O", "third_percent": 8, "fourth": "Si", "fourth_percent": 22, "packing": 73}, "nominal_atomic_percent": {"B": 56.0, "H": 14.0, "O": 8.0, "Si": 22.0}, "method": "One cell of this glass, which learned potentials quenched from the melt and DFT then relaxed. One cell's values scatter about the glass's. Springs hindered gas molecules from forming while it was hot, and O from bonding to C or H. The density is an input. So fast a quench leaves far more dangling bonds than a real film has, and the composition may really crystallise or unmix. VASP then calculated the cells in r²SCAN+rVV10 at one k-point, without spin. A cell counts as relaxed if no force is over 0.15 eV/Å. A learned potential proposes how the ions follow a strain or a field, and directions in which it slides are pinned. That can leave one cell's modulus a fifth too high. The moduli are Voigt's averages, an upper bound. Neighbours are counted within 0.4 Å of the sum of their covalent radii but not across four-membered rings, and their means are over the atoms other than hydrogen. The mean bond length averages each kind of bond's median, and leaves out bonds to hydrogen. The formation energy is from the elements' crystals and molecules, whose runs had their own cutoff and k-meshes, with no correction. The electrons' responses are plain r²SCAN's. The spectrum is of independent electrons on a finer mesh, with the empty bands raised by HSE06's shift. The index is at 633 nm, from ε∞ in a finite field, with that spectrum's dispersion. A defect's absorption can pull a cell's index below √ε∞.", "check_against_measurements": {"summary": "Against measurements on deposited films, at their measured densities, this method's mean error, and its root-mean-square error in a change, were: Young's modulus 15% high and 31% (9 cases, and 4 with no value); index 31% high and 76% (10 cases, and 7 with no value); dielectric constant κ 4% low and 23% (13 cases, and 1 with no value). Over amorphous materials of all sorts, they were 1% high and 2% for 50 bond lengths, and 1% high and 13% for 53 coordination numbers. The index did no better than predicting no change. No formation energy or thermal conductivity was compared.", "properties": {"Young's modulus": {"bar": "missed, with an error in a change of 31%, against a bar of 22% and 143% for predicting no change", "least_change_taken_as_resolved": "37%"}, "dielectric constant κ": {"bar": "missed, with an error in a change of 23%, against a bar of 15% and 40% for predicting no change", "least_change_taken_as_resolved": "27%"}, "mean bond length": {"bar": "missed, with an error in a change of 2.7% among films, against a bar of 2% and 22% for predicting no change", "least_change_taken_as_resolved": "4%"}, "mean coordination number": {"bar": "missed, with an error in a change of 13% (15% among films), against a bar of 10% and 69% for predicting no change", "least_change_taken_as_resolved": "17%"}}, "failed": {"refractive index": "an error in a change of 76%, against a bar of 3.5% and 18% for predicting no change"}}, "atoms_in_the_cell": {"B": 64, "H": 16, "O": 9, "Si": 25}, "density_g_per_cm3": 1.694, "youngs_modulus_gpa": 71.076, "mean_coordination": 4.878, "mean_bond_length_angstrom": 1.881, "formation_energy_ev_per_atom": -0.084, "pressure_gpa": -2.04, "bulk_modulus_gpa": 36.493, "shear_modulus_gpa": 30.235, "hse06_gap_between_levels_at_gamma_ev": 0.707, "failures": ["It gave no response to a field. Its ε∞ was very uneven or far too large, as a level in the gap can make it, and is left out."], "structure_from_the_learned_potential": {"cubic_cell_side_angstrom": 11.506, "positions_angstrom": {"B": [[7.182, 6.312, 5.394], [10.57, 11.497, 4.568], [8.027, 4.913, 6.266], [9.243, 8.572, 6.08], [7.489, 4.921, 4.359], [11.3, 0.723, 2.436], [1.922, 7.679, 10.019], [10.698, 6.111, 10.256], [5.911, 10.094, 10.064], [0.035, 4.59, 10.555], [5.142, 1.025, 8.473], [5.198, 10.676, 8.383], [8.934, 5.212, 3.384], [10.765, 5.442, 0.435], [4.868, 0.006, 9.782], [10.287, 5.272, 4.606], [9.878, 7.422, 7.217], [7.7, 6.531, 3.673], [1.161, 8.342, 11.449], [2.191, 5.74, 0.736], [4.531, 7.794, 2.695], [9.403, 10.0, 9.356], [0.973, 6.037, 9.647], [10.922, 7.99, 5.934], [7.694, 10.618, 9.815], [9.845, 0.178, 8.757], [9.543, 0.785, 10.448], [8.32, 10.901, 8.239], [5.551, 0.06, 11.222], [6.808, 6.823, 2.233], [7.207, 5.746, 0.904], [8.136, 7.785, 4.9], [8.175, 7.205, 6.62], [0.167, 7.564, 10.235], [6.744, 9.963, 8.457], [1.467, 7.328, 1.323], [7.269, 7.558, 0.732], [9.335, 5.825, 7.351], [7.527, 5.427, 9.614], [9.815, 4.597, 6.242], [0.53, 5.928, 1.555], [2.742, 7.461, 0.124], [10.94, 6.891, 4.645], [9.287, 6.009, 9.125], [9.398, 6.75, 3.96], [6.668, 1.305, 0.152], [7.966, 7.049, 9.52], [1.754, 4.765, 10.694], [0.776, 4.473, 0.616], [5.466, 1.523, 10.197], [5.858, 8.312, 1.659], [4.07, 8.339, 1.027], [10.835, 6.165, 6.352], [6.821, 6.603, 10.793], [11.22, 7.312, 0.555], [1.02, 10.555, 3.546], [2.641, 6.149, 10.503], [9.022, 10.521, 10.999], [6.816, 4.844, 11.012], [9.941, 8.285, 4.477], [10.526, 10.947, 10.177], [7.923, 0.466, 10.921], [8.95, 4.088, 4.805], [8.232, 0.827, 9.24]], "H": [[0.155, 10.776, 10.439], [4.243, 1.582, 7.913], [1.087, 9.501, 0.171], [9.073, 2.933, 4.562], [10.08, 9.163, 3.707], [2.385, 8.347, 9.152], [0.89, 3.464, 1.224], [4.351, 10.173, 7.713], [3.733, 9.499, 1.033], [0.354, 8.642, 6.251], [0.397, 5.811, 6.738], [11.068, 3.639, 9.993], [3.07, 5.271, 1.405], [10.549, 0.643, 7.919], [1.042, 5.846, 8.479], [10.326, 3.649, 6.753]], "O": [[10.416, 0.814, 3.469], [0.877, 11.403, 2.472], [11.078, 1.433, 1.295], [8.367, 9.875, 2.155], [1.917, 9.545, 3.472], [10.214, 8.124, 1.124], [9.57, 11.449, 5.474], [0.231, 10.752, 4.661], [9.095, 3.194, 0.973]], "Si": [[5.752, 2.556, 1.634], [8.846, 8.983, 0.837], [4.807, 8.508, 4.581], [6.895, 9.499, 4.823], [4.726, 7.149, 7.894], [5.585, 8.274, 11.055], [8.566, 10.428, 6.313], [6.846, 2.045, 8.549], [2.431, 8.094, 2.896], [10.018, 8.096, 9.119], [6.945, 8.008, 8.051], [5.492, 0.277, 1.678], [3.297, 7.817, 6.177], [9.064, 4.859, 1.343], [3.581, 4.464, 9.853], [2.325, 6.343, 4.588], [4.676, 4.845, 7.779], [6.943, 4.313, 7.934], [6.198, 4.6, 2.793], [5.392, 3.359, 11.024], [4.371, 5.906, 3.482], [6.756, 9.949, 2.557], [0.465, 5.548, 3.551], [5.175, 6.176, 5.705], [9.982, 2.054, 0.332]]}}, "structure_relaxed_by_dft": {"cubic_cell_side_angstrom": 11.506, "positions_angstrom": {"B": [[7.288, 6.386, 5.436], [10.52, 0.095, 4.463], [8.073, 4.911, 6.23], [9.314, 8.673, 6.004], [7.534, 4.951, 4.414], [11.318, 0.804, 2.321], [1.923, 7.563, 9.973], [10.755, 5.819, 10.216], [5.833, 10.079, 10.066], [11.434, 4.352, 10.849], [5.128, 1.014, 8.476], [5.106, 10.621, 8.419], [8.979, 5.221, 3.451], [10.775, 5.394, 0.538], [4.781, 11.463, 9.776], [10.348, 5.297, 4.623], [9.933, 7.529, 7.149], [7.742, 6.559, 3.667], [1.139, 8.261, 11.352], [2.171, 5.712, 0.768], [4.551, 7.765, 2.732], [9.396, 10.005, 9.322], [1.045, 5.976, 9.593], [10.974, 8.057, 5.85], [7.652, 10.611, 9.763], [9.783, 0.172, 8.725], [9.528, 0.79, 10.517], [8.282, 10.885, 8.185], [5.472, 0.039, 11.234], [6.809, 6.804, 2.22], [7.214, 5.711, 0.933], [8.139, 7.871, 4.865], [8.243, 7.328, 6.628], [0.096, 7.383, 10.166], [6.681, 9.984, 8.468], [1.452, 7.356, 1.302], [7.293, 7.554, 0.682], [9.397, 5.926, 7.369], [7.601, 5.405, 9.653], [9.857, 4.662, 6.288], [0.543, 5.972, 1.609], [2.703, 7.401, 0.064], [10.964, 6.971, 4.536], [9.31, 5.897, 9.142], [9.412, 6.806, 3.927], [6.595, 1.277, 0.139], [8.034, 7.053, 9.495], [1.657, 4.624, 10.731], [0.786, 4.444, 0.783], [5.431, 1.466, 10.194], [5.874, 8.288, 1.637], [4.03, 8.293, 1.1], [10.861, 6.239, 6.254], [6.796, 6.561, 10.765], [11.222, 7.277, 0.556], [0.986, 10.612, 3.494], [2.604, 6.003, 10.515], [8.97, 10.532, 10.985], [6.844, 4.832, 11.009], [9.956, 8.348, 4.414], [10.479, 10.971, 10.173], [7.872, 0.522, 10.869], [9.031, 4.1, 4.846], [8.191, 0.857, 9.238]], "H": [[0.108, 10.771, 10.418], [4.227, 1.589, 7.93], [1.061, 9.433, 0.002], [9.151, 2.945, 4.595], [10.03, 9.183, 3.584], [2.379, 8.241, 9.108], [0.975, 3.495, 1.465], [4.211, 10.124, 7.797], [3.711, 9.467, 1.087], [0.431, 8.685, 6.16], [0.442, 5.874, 6.584], [10.904, 3.257, 10.501], [3.058, 5.261, 1.444], [10.487, 0.626, 7.88], [1.068, 5.628, 8.455], [10.395, 3.749, 6.837]], "O": [[10.39, 0.884, 3.333], [0.862, 11.43, 2.393], [11.207, 1.579, 1.214], [8.353, 9.866, 2.133], [1.91, 9.614, 3.479], [10.201, 8.101, 1.078], [9.528, 0.101, 5.392], [0.166, 10.831, 4.588], [9.059, 3.17, 1.003]], "Si": [[5.73, 2.53, 1.689], [8.837, 8.986, 0.802], [4.821, 8.552, 4.603], [6.909, 9.566, 4.825], [4.74, 7.15, 7.918], [5.504, 8.226, 11.049], [8.605, 10.515, 6.238], [6.852, 2.018, 8.467], [2.398, 8.164, 2.866], [10.011, 8.101, 9.062], [6.963, 8.045, 8.053], [5.42, 0.255, 1.689], [3.314, 7.885, 6.188], [9.071, 4.806, 1.424], [3.486, 4.28, 9.92], [2.356, 6.457, 4.532], [4.722, 4.862, 7.921], [6.955, 4.287, 7.882], [6.215, 4.595, 2.879], [5.451, 3.354, 11.068], [4.393, 5.863, 3.588], [6.751, 9.921, 2.541], [0.505, 5.564, 3.573], [5.291, 6.283, 5.696], [10.092, 2.2, 0.239]]}}, "run_times": ["melt and quenches on learned NEPs in LAMMPS, and an anneal on PET-MAD-S 1.6, 6 runs (109 to 114 atoms): 2,849 to 3,878 s each on 4 vCPUs (AMD EPYC, Intel Xeon).", "r²SCAN+rVV10 relaxation in VASP, 6 runs (109 to 114 atoms): 940 to 1,607 s each on 16 vCPUs (AMD EPYC).", "r²SCAN response to a field in VASP, 4 runs (109 to 114 atoms): 1,043 to 2,151 s each on 16 vCPUs (AMD EPYC, Intel Xeon).", "r²SCAN response to a field in VASP (again, by damped steps, as the Born charges had missed their sum rule), 3 runs (109 to 114 atoms): 3,063 to 7,120 s each on 16 vCPUs (AMD EPYC).", "r²SCAN+rVV10 force constants in VASP, 4 runs (109 to 114 atoms): 741 to 1,851 s each on 16 vCPUs (AMD EPYC).", "r²SCAN+rVV10 elastic constants in VASP, 6 runs (109 to 114 atoms): 912 to 1,518 s each on 16 vCPUs (AMD EPYC, Intel Xeon).", "HSE06 levels in VASP, 4 runs (109 to 114 atoms): 72 to 135 s each on 16 vCPUs (AMD EPYC).", "r²SCAN optical spectrum in VASP, 4 runs (109 to 114 atoms): 352 to 511 s each on 16 vCPUs (AMD EPYC).", "r²SCAN response to a field in VASP (again, by damped steps, as the Born charges had missed their sum rule), with no result: 6,869 s on 16 vCPUs (AMD EPYC)."]}